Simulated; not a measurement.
{"formula": "NdSmO2Se", "space_group": "P3m1", "property": "refractive index and optical absorption", "method": {"name": "r²SCAN by independent particles, moved to HSE06's gap, without excitons, local fields, phonons or spin–orbit coupling", "program": "our DFT code", "known_error": "We have no test with 4f electrons held in the core, and in our tests on 54 other crystals with direct gaps over 1.2 eV, it missed the refractive index measured below the gap by 3% on average."}, "notes": ["The 4f electrons of Nd and Sm are held in the core, so every transition from or to them is missing, and the real crystal can absorb light below these onsets.", "The onsets share the error of HSE06's gap. In our tests on six semiconductors with 4f electrons in the core, HSE06's gap was narrower than the measured one, mostly an edge of absorption, by 0.35 eV on average and by up to 0.6.", "The remaining notes are on the crystal's structure and ground state.", "Nd and Sm are calculated as trivalent, with their 4f electrons held in the core, so those moments and levels are left out. Their PAW files are pslibrary's, regenerated with an added f projector that was set by agreement with VASP.", "Sm's empty 4f level may really lie below the conduction band, and narrow the gap.", "The gap in r²SCAN is usually too narrow, unless a real 4f level lies inside it."], "values": {"refractive_index_at_long_wavelengths": 2.26, "electronic_permittivity": 5.09, "refractive_index_at_589_nm": 2.33, "refractive_index_at_589_nm_by_polarisation": {"across c": 2.32, "along c": 2.36}, "birefringence_at_long_wavelengths": 0.035, "birefringence_at_589_nm": 0.035, "abbe_number": 22, "onset_of_direct_absorption_at_1_per_μm_eV": 4.08, "onset_above_band_gap_eV": 0.96, "onset_of_direct_absorption_at_10_per_μm_eV": 4.62, "direct_absorption_at_589_nm_per_μm": 0, "efficiency_of_an_ideal_solar_cell_0.5_μm_thick_by_direct_absorption_percent": 0.1}, "structure": {"cell": {"a": 3.971, "c": 6.991}, "sites": [["Nd", "1a", 0, 0, 0], ["Sm", "1b", "1/3", "2/3", 0.4221], ["O", "1a", 0, 0, 0.34], ["O", "1b", "1/3", "2/3", 0.0893], ["Se", "1c", "2/3", "1/3", 0.7083]], "relaxed_in": "r²SCAN", "starting_structure": "a calculated one from the Open Quantum Materials Database"}, "ground_state": {"method": "r²SCAN", "program": "our DFT code", "energy_above_hull_meV_per_atom": 3, "magnetic_order_without_4f_moments": "none"}, "notes_on_the_results": {"notes": ["Every transition is moved up by 0.52 eV, which makes the least direct gap 3.57 eV, as in HSE06. The band gap in HSE06 is 3.13 eV, and without phonons nothing is absorbed between the two.", "The transition across r²SCAN's least direct gap, at Γ, is weak: its Kane energy 2|p|²/m is 0.06 eV, as a mean over polarisations (0.08 across c and 0.00 along c). That is summed over the 2 transitions within about 0.03 eV of the lowest. The first transition at that point whose mean Kane energy is 1 eV or more lies 0.65 eV higher.", "Direct absorption that is under 1 per μm, but can still matter in a thick piece, begins at the least direct gap of 3.57 eV.", "Some polarisation reaches 1 per μm at 4.06 eV, and at 4.21 eV all of them do, a spread of 0.15 eV. By axis, it is first reached at 4.06 eV across c and 4.21 eV along c.", "Up to 11 eV, the mean ε₂, smoothed by 0.1 eV, has a peak of 11 at 7.5 eV.", "Sunlight (AM1.5G) offers 1.3 mA/cm² above the band gap of 3.13 eV, of which a film 500 nm thick on a mirror, with no reflection at its front, absorbs 0.0 by direct transitions. With only the radiative loss of a perfect absorber with that gap, a film's efficiency would be 0.1%. With so indirect a gap a real film also absorbs with a phonon's help, as silicon does, and could be far more efficient."]}, "run_times": {"this_property": ["Our DFT code, HSE06 single point (5 atoms, 144 k-points): 20 s on 16 vCPUs (Intel Xeon).", "Our DFT code, r²SCAN single point with independent-particle optics (5 atoms, 196 k-points, 55 bands, k·p interpolation between the k-points): 44 s on 4 vCPUs (Intel Xeon).", "Our DFT code, r²SCAN single point with independent-particle optics (5 atoms, 196 k-points, 1 k-point for the optics, 20 empty bands): 16 s on 4 vCPUs (Intel Xeon).", "Together these used 9.3 vCPU-minutes."]}}